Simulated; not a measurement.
{"formula": "Cs2Se", "space_group": "Pnma", "property": "spin–orbit splittings at the band edges", "method": {"name": "r²SCAN with spin–orbit coupling", "program": "dft", "known_error": "In our tests on 11 semiconductors with no atom heavier than tellurium, r²SCAN's split-off energies were typically 5% under the measured ones (in Carrier and Wei, arXiv:cond-mat/0403409), while its gaps are usually too narrow, and its spin splittings have had only one test against measurement (Sakano et al., arXiv:1205.3005)."}, "notes": ["The bands, and so the gap, were made self-consistent with spin–orbit coupling, with no atom moved.", "The crystal has an inversion, which with time reversal keeps every level twofold, so no band's spins are split.", "The remaining notes are on the crystal's structure and ground state.", "The gap in r²SCAN+rVV10 is typically 20 to 30% too narrow, by our tests."], "values": {"r²SCAN_gap_without_the_coupling_eV": 2.59, "r²SCAN_gap_with_the_coupling_eV": 2.55, "valence_top_at": "Γ", "conduction_bottom_at": "Γ", "valence_spin_splitting_meV": 0, "valence_spin_splitting_coefficient_α_eV_Å": 0, "conduction_spin_splitting_meV": 0, "conduction_spin_splitting_coefficient_α_eV_Å": 0}, "structure": {"cell": {"a": 8.61, "b": 5.528, "c": 10.777}, "sites": [["Cs", "4c", 0.0292, 0.25, 0.1806], ["Cs", "4c", 0.1535, 0.25, 0.5729], ["Se", "4c", 0.2411, 0.25, 0.8893]], "relaxed_in": "r²SCAN+rVV10", "starting_structure": "a calculated one from the Materials Project"}, "ground_state": {"method": "r²SCAN+rVV10", "program": "dft", "energy_above_hull_meV_per_atom": 0, "magnetic_order": "none"}, "notes_on_the_results": {"notes": ["Without the coupling, neither edge is a threefold level that lies clear of the other bands, so no split-off energy is given."]}, "run_times": {"this_property": ["r²SCAN single point, 2 runs (12 atoms): 11 s (24 k-points) and 17 s (90 k-points) on 4 vCPUs (Intel Xeon 6975P-C).", "r²SCAN single point with band energies, 3 runs (12 atoms, 24 k-points): from 17 s (bands at 14 k-points) to 40 s (bands at 59 k-points) on 4 vCPUs, summing to 94 s.", "r²SCAN+SOC single point with band energies (12 atoms, 24 k-points, with a search for the band edges over many further k-points): 22 s on 16 vCPUs (AMD EPYC).", "Together these used 14 vCPU-minutes."]}}